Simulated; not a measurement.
{"formula": "Ti2Nb4C3S3", "space_group": "C2/c", "property": "electric field gradients and quadrupole couplings", "method": {"name": "r²SCAN", "program": "dft", "known_error": "In our tests on 74 crystals, 83 quadrupole couplings of various elements lay typically 10% from the measured ones, and within 25% four times in five, though small ones can be far off."}, "notes": ["The gradients are for atoms at rest. Vzz is the tensor's principal value of largest size. A coupling is the size of eQVzz/h, for the isotope's tabulated quadrupole moment Q (Stone, IAEA, INDC(NDS)-0833, 2021). A site's number counts its element's sites in the structure's order."], "caution": "Some of these results are doubtful; see the notes after them.", "structure": {"cell": {"a": 9.882, "b": 5.718, "c": 11.828, "beta": 106.15}, "sites": [["Ti", "8f", 0.0521, 0.0837, 0.9039], ["Nb", "8f", 0.1151, 0.4189, 0.0948], ["Nb", "8f", 0.2174, 0.4156, 0.4052], ["C", "4c", 0.25, 0.25, 0], ["C", "8f", 0.0797, 0.2399, 0.5], ["S", "4e", 0, 0.589, 0.25], ["S", "8f", 0.164, 0.0813, 0.2497]], "relaxed_in": "r²SCAN", "starting_structure": "a calculated one from the Open Quantum Materials Database"}, "values": {"sites": {"Ti": {"Vzz_1e21_V_per_m2": 1.23, "asymmetry": 0.06, "isotope": "49Ti", "quadrupole_coupling_size_MHz": 7.33, "highest_NQR_line_MHz": 1.57}, "Nb1": {"Vzz_1e21_V_per_m2": 2.51, "asymmetry": 0.12, "Vzz_axis": "at 63° to its shortest bond (to C)", "isotope": "93Nb", "quadrupole_coupling_size_MHz": 19.4, "highest_NQR_line_MHz": 3.23}, "Nb2": {"Vzz_1e21_V_per_m2": 2.48, "asymmetry": 0.09, "Vzz_axis": "at 62° to its shortest bond (to C)", "isotope": "93Nb", "quadrupole_coupling_size_MHz": 19.2, "highest_NQR_line_MHz": 3.19}, "C1": {"Vzz_1e21_V_per_m2": 0.58, "asymmetry": 0.61}, "C2": {"Vzz_1e21_V_per_m2": 0.5, "asymmetry": 0.44}, "S1": {"Vzz_1e21_V_per_m2": 2.87, "asymmetry": 0.52, "isotope": "33S", "quadrupole_coupling_size_MHz": 4.82, "highest_NQR_line_MHz": 2.51}, "S2": {"Vzz_1e21_V_per_m2": 2.94, "asymmetry": 0.54, "isotope": "33S", "quadrupole_coupling_size_MHz": 4.94, "highest_NQR_line_MHz": 2.59}}}, "ground_state": {"method": "r²SCAN", "program": "dft", "energy_above_hull_meV_per_atom": 0, "magnetic_order": "none"}, "notes_on_the_results": {"notes": ["By Löwdin's projections, Nb1's d orbitals hold 4.13 electrons, and dxy + dx²−y² − (dxz + dyz)/2 − dz² is +0.10, with z along the axis of Vzz; Nb2's d orbitals hold 4.13 electrons, and dxy + dx²−y² − (dxz + dyz)/2 − dz² is +0.10, with z along the axis of Vzz. These counts move charge from anions to cations, so they compare only between sites with like neighbours, and to about 0.03 electron. A positive imbalance makes Vzz more positive, but uneven p orbitals, which aren't counted, often outweigh it.", "At Ti, C1, C2, S1 and S2, a coarser mesh of k-points may change the gradient by up to a quarter, or by 0.04 × 10²¹ V/m² where it is small."]}, "run_times": {"this_property": ["r²SCAN single point with electric field gradients, 2 runs (24 atoms): 21 s (288 k-points) and 36 s (605 k-points) on 16 vCPUs (AMD EPYC).", "r²SCAN single point (24 atoms, 288 k-points): 27 s on 16 vCPUs (AMD EPYC).", "Together these used 22 vCPU-minutes."]}}